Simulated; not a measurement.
{"formula": "InCl", "space_group": "P2_13", "property": "the gap in a hybrid made for molecules, with unscreened exchange at long range", "method": {"name": "a long-range corrected hybrid, starting from the crystal as relaxed in r²SCAN+rVV10", "program": "dft", "settings": {"hybrid": "CAM-B3LYP"}, "run_in": "CAM-B3LYP", "as_run": ["The DFT code calculated the crystal as relaxed in r²SCAN+rVV10, with no atom moved, in CAM-B3LYP, which has 19% exact exchange at short range and 65% at long range, with parameters fitted to molecules."], "in_general": "CAM-B3LYP (Yanai et al., 2004) and LC-ωPBE (Vydrov and Scuseria, 2006) lack a crystal's screening. Spin–orbit coupling and zero-point motion are left out. Allowing for those, in our tests CAM-B3LYP's gaps were 1 to 3 eV too wide in semiconductors and main-group oxides, and LC-ωPBE's 4 to 5, reaching 5 and 7 with partly filled d shells. CAM-B3LYP was within about 1 eV in alkali halides and alkaline-earth fluorides. The DFT code gives the levels and the moments. Our own scripts find the band edges, taking levels between the k-mesh's points from a like hybrid of shorter range."}, "notes": ["The DFT code calculated the crystal as relaxed in r²SCAN+rVV10, with no atom moved, in CAM-B3LYP, which has 19% exact exchange at short range and 65% at long range, with parameters fitted to molecules."], "structure": {"cell": {"a": 12.148}, "sites": [["In", "4a", 0.0337, 0.0337, 0.0337], ["In", "4a", 0.4642, 0.4642, 0.4642], ["In", "12b", 0.0318, 0.7488, 0.7832], ["In", "12b", 0.0287, 0.7517, 0.285], ["Cl", "4a", 0.2068, 0.2068, 0.2068], ["Cl", "4a", 0.8025, 0.8025, 0.8025], ["Cl", "12b", -0.0055, 0.3041, 0.9433], ["Cl", "12b", 0.0156, 0.3054, 0.4393]], "relaxed_in": "r²SCAN+rVV10", "starting_structure": "a measured one from the Crystallography Open Database"}, "values": {"band_gap_by_CAM-B3LYP_in_eV": 5.26}, "notes_on_the_results": {"notes": ["Band gap (CAM-B3LYP): 5.26 eV, indirect, from a point near k = (0.25, 0.19, 0) to a point near k = (0.28, 0, 0.06). At their nearest, the two edges' k-points lie 0.11 Å⁻¹ apart. The least direct gap is 5.27 eV, at a point near k = (0.25, 0, 0.19). r²SCAN+rVV10's own gap is 2.24 eV, and its least direct gap is 2.25 eV. Here k is in the reciprocal axes of the conventional cell."]}, "run_times": {"this_calculation": ["CAM-B3LYP single point (64 atoms, 4 k-points): 3.8 min on 32 vCPUs (AMD EPYC).", "The DFT code, double-range-separated hybrid single point with band energies (64 atoms, 4 k-points, bands at 3 k-points): 9.6 min on 32 vCPUs (AMD EPYC).", "Together these used 7.1 vCPU-hours."]}}